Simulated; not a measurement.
{"formula": "Zn2SiO4", "space_group": "R-3", "property": "relaxed structure and ground state", "method": {"name": "r²SCAN0", "program": "dft", "in_general": "The crystal is relaxed with density functional theory in a plane-wave PAW code, using r²SCAN0, a hybrid of r²SCAN with a quarter of exact exchange, with spin. DFT starts from a learned potential's guess (PET-MAD or PET-OMat) where that lies near the starting structure, and from the starting structure too where the guess goes far. A few collinear magnetic orders are tried wherever a moment survives, and the relaxation keeps the starting symmetry unless such an order lowers it. All this is at 0 K, for perfectly ordered crystals, without zero-point energy, spin–orbit coupling, a Hubbard U or long-range dispersion forces. Here r²SCAN relaxes each crystal first and searches its magnetic orders. r²SCAN0 then relaxes it again on a coarser k-mesh, and its energy is corrected to the usual mesh by the change that r²SCAN shows between the two. In HSE06, where we tested it, that leaves an error of about 2 meV per atom in an insulator, and up to 20 in a metal. Where both functionals give a crystal no moments and a gap of over 0.15 eV, and r²SCAN shows that the coarser mesh displaces its structure, that is corrected in the same way."}, "values": {"volume_Å3_per_atom": 12.25, "density_g_per_cm3": 4.32, "formation_energy_eV_per_atom": -2.354, "band_gap_eV": 5.98, "least_direct_gap_eV": 5.98, "magnetic_order": "none"}, "structure": {"cell": {"a": 13.878, "c": 9.254}, "sites": [["Zn", "18f", 0.0169, 0.2091, 0.0844], ["Zn", "18f", 0.0222, 0.2145, 0.4183], ["Si", "18f", 0.0156, 0.2114, 0.7503], ["O", "18f", 0.0038, 0.3219, 0.749], ["O", "18f", 0.0766, 0.2055, 0.8962], ["O", "18f", 0.0819, 0.208, 0.6069], ["O", "18f", 0.1053, 0.2156, 0.2502]], "relaxed_in": "r²SCAN0", "starting_structure": "a measured one from the Crystallography Open Database", "before_relaxation": {"space_group": "R-3", "cell": {"a": 13.948, "c": 9.315}, "sites": [["Zn", "18f", 0.0174, 0.2091, 0.0846], ["Zn", "18f", 0.0231, 0.215, 0.4186], ["Si", "18f", 0.0161, 0.2116, 0.7506], ["O", "18f", 0.0042, 0.322, 0.751], ["O", "18f", 0.0773, 0.2056, 0.8964], ["O", "18f", 0.0836, 0.2092, 0.6074], ["O", "18f", 0.106, 0.2164, 0.2505]]}}, "measured": ["Measured at an unlisted temperature: a = 13.948 Å and c = 9.315 Å (Klaska et al., Acta Crystallographica B, 1978; COD 9007627). The relaxed volume is 1.6% smaller. In the measured cell, the relaxed fractional coordinates put every atom within 0.03 Å of its measured place."], "notes_on_the_results": {"notes": ["Relaxed Zn₂SiO₄: space group R-3, 42 atoms in the primitive cell, 12.25 Å³ per atom, 4.32 g/cm³", "Neighbours: Zn1 and Zn2 have 4 O at 1.93 to 1.97 Å [ZnO₄ tetrahedron, angles 104 to 117°]. Si has 4 O (2 at 1.62 and 2 at 1.63 Å) [SiO₄ tetrahedron]. O1, O2, O3 and O4 have 1 Si at 1.62 to 1.63 Å and 2 Zn at 1.93 to 1.97 Å. The shortest Zn–Si distance is 3.07 Å and Zn–Zn 3.09 Å.", "Formation energy: −2.354 eV per atom, from hcp Zn (space group P6_3/mmc), Si (space group Fd-3m) and O₂ molecules.", "Magnetism: no moments.", "r²SCAN had relaxed the crystal to 12.41 Å³ per atom.", "Band gap (r²SCAN0): 5.98 eV, direct, at Γ. On this structure r²SCAN's gap is 3.56 eV, and direct."]}, "run_times": {"this_calculation": ["The learned potential PET-MAD, first guess at the structure, which DFT may not use (42 atoms): 16 s on 4 vCPUs (AMD EPYC).", "r²SCAN single point, 2 runs (42 atoms): 8 s (2×2×2 k-mesh) and 31 s (3×3×3 k-mesh, spin-polarised) on 4 vCPUs.", "r²SCAN single point, 2 runs (42 atoms, 100 k-points): 10 to 16 s each on 16 vCPUs (AMD EPYC).", "r²SCAN relaxation (42 atoms, 3×3×3 k-mesh, 4 steps): 18 s on 4 vCPUs (AMD EPYC 9R45).", "r²SCAN0 relaxation (42 atoms, 2×2×2 k-mesh, 4 steps): 69 s on 16 vCPUs (AMD EPYC).", "r²SCAN single point with band energies, 2 runs (42 atoms, 3×3×3 k-mesh): 6 s (bands at 3 k-points) and 11 s (bands at 47 k-points) on 16 vCPUs (AMD EPYC).", "r²SCAN0 single point (42 atoms, 3×3×3 k-mesh): 36 s on 16 vCPUs (AMD EPYC).", "Together these used 44 vCPU-minutes."]}}